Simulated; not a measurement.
{"formula": "LiLa4CuO8", "space_group": "Cmmm", "property": "spin–orbit splittings at the band edges", "method": {"name": "r²SCAN with spin–orbit coupling", "program": "dft", "known_error": "In our tests on 11 semiconductors with no atom heavier than tellurium, r²SCAN's split-off energies were typically 5% under the measured ones (in Carrier and Wei, arXiv:cond-mat/0403409), while its gaps are usually too narrow, and its spin splittings have had only one test against measurement (Sakano et al., arXiv:1205.3005)."}, "notes": ["The bands, and so the gap, were made self-consistent with spin–orbit coupling, with no atom moved.", "The crystal has an inversion, which with time reversal keeps every level twofold, so no band's spins are split.", "Coordinates of k are in the reciprocal axes of the conventional cell.", "The remaining notes are on the crystal's structure and ground state.", "In our tests on oxides and fluorides of Cu or Ag that is beyond divalent, the gap in r²SCAN was typically 45 to 65% narrower than HSE06's, which may itself be too wide."], "caution": "The crystal's structure or ground state is in some doubt; see the notes after the results.", "values": {"r²SCAN_gap_without_the_coupling_eV": 1.14, "r²SCAN_gap_with_the_coupling_eV": 1.14, "valence_top_at": "near k = (0.17, 1, 0.5)", "conduction_bottom_at": "near k = (0.46, 0.21, 0.5)", "valence_spin_splitting_meV": 0, "valence_spin_splitting_coefficient_α_eV_Å": 0, "conduction_spin_splitting_meV": 0, "conduction_spin_splitting_coefficient_α_eV_Å": 0}, "structure": {"cell": {"a": 5.267, "b": 13.195, "c": 5.259}, "sites": [["Li", "2a", 0, 0, 0], ["La", "4i", 0, 0.3609, 0], ["La", "4j", 0, 0.1377, 0.5], ["Cu", "2c", 0.5, 0, 0.5], ["O", "4i", 0, 0.1785, 0], ["O", "4j", 0, 0.3149, 0.5], ["O", "8o", 0.2578, 0, 0.2561]], "relaxed_in": "r²SCAN", "starting_structure": "a measured one from the Crystallography Open Database"}, "ground_state": {"method": "r²SCAN", "program": "dft", "energy_above_hull_meV_per_atom": 0, "magnetic_order": "none"}, "notes_on_the_results": {"notes": ["Without the coupling, neither edge is a threefold level that lies clear of the other bands, so no split-off energy is given.", "The remaining notes are on the crystal's structure and ground state.", "Learned potentials relaxed some other structures of this formula and put them higher, and DFT didn't calculate them, so one may still be lower."]}, "run_times": {"this_property": ["r²SCAN+SOC single point with band energies (14 atoms, 75 k-points, with a search for the band edges over many further k-points): 17 s on 16 vCPUs (AMD EPYC)."]}}